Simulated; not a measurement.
{"material": "amorphous Zn₆₁In₃₃W₆ oxide", "family": "amorphous oxide semiconductors", "design": {"base": "Zn", "second": "W", "second_percent": 6, "third": "In", "third_percent": 33, "fourth": null, "fourth_percent": 0}, "nominal_atomic_percent": {"In": 14.44, "O": 56.24, "W": 2.63, "Zn": 26.7}, "method": "One cell of this glass, which learned potentials quenched from the melt and DFT then relaxed. One cell's values scatter about the glass's. Springs kept the hot anions from pairing. So fast a quench leaves more disorder than a real glass has, and the composition may really crystallise or unmix. VASP then calculated the cells in r²SCAN+rVV10 at one k-point, without spin. A cell counts as relaxed if no force is over 0.15 eV/Å. A learned potential proposes how the ions follow a strain or a field, and directions in which it slides are pinned. That can leave one cell's modulus a fifth too high. The moduli are Voigt's averages, an upper bound. Neighbours are counted within 1.32 times the cation's usual distance to its three nearest anions, and their means are over the cations. The mean bond length averages each kind of bond's median. The formation energy is from the elements' crystals and molecules, whose runs had their own cutoff and k-meshes, with no correction. The electrons' responses are plain r²SCAN's. ε∞ is from our DFT code, by perturbation theory on a 3×3×3 mesh, with the cells as VASP had relaxed them. The ions' part of κ is VASP's, with Born charges from a finite field at one k-point. The spectrum is VASP's, of independent electrons on a 3×3×3 mesh, with the empty bands raised by HSE06's shift. Tauc's line is fitted where α is 30,000 to 200,000 per cm, and no gap is given where it ends well below the cells' lowest transitions. The index is at 633 nm, from our DFT code's ε∞, with that spectrum's dispersion.", "check_against_measurements": {"summary": "Against measurements on dense films and bulk glasses of oxides and oxynitrides, this method's mean error, and its root-mean-square error in a change, were: density 1% low and 5% (45 cases); Young's modulus 18% low and 21% (29 cases); index 1% high and 3% (34 cases); dielectric constant κ 3% low and 37% (76 cases); Tauc gap 13% low and 23% (31 cases, and 1 with no value). Over amorphous materials of all sorts, they were 1% high and 2% for 50 bond lengths, and 1% high and 13% for 53 coordination numbers. No formation energy or thermal conductivity was compared. Those cases had ε∞ from VASP's finite field at one k-point, so the index and κ with our DFT code's ε∞ haven't been compared with measurements.", "properties": {"density": {"bar": "met", "least_change_taken_as_resolved": "12%"}, "Young's modulus": {"bar": "missed, with an error in a change of 21% (23% among films), against a bar of 11% and 64% for predicting no change", "least_change_taken_as_resolved": "26%"}, "refractive index": {"bar": "missed, with an error in a change of 4.1% among films, against a bar of 3.5% and 19% for predicting no change", "least_change_taken_as_resolved": "7%"}, "dielectric constant κ": {"bar": "missed, with an error in a change of 37% (45% among films), against a bar of 15% and 90% for predicting no change", "least_change_taken_as_resolved": "57%"}, "mean bond length": {"bar": "missed, with an error in a change of 2.7% among films, against a bar of 2% and 22% for predicting no change", "least_change_taken_as_resolved": "4%"}, "mean coordination number": {"bar": "missed, with an error in a change of 13% (15% among films), against a bar of 10% and 69% for predicting no change", "least_change_taken_as_resolved": "17%"}}}, "atoms_in_the_cell": {"In": 14, "O": 57, "W": 3, "Zn": 27}, "density_g_per_cm3": 6.163, "youngs_modulus_gpa": 93.877, "mean_coordination": 4.773, "mean_bond_length_angstrom": 2.05, "formation_energy_ev_per_atom": -1.692, "static_dielectric_constant": 13.022, "refractive_index": 2.144, "bulk_modulus_gpa": 96.457, "shear_modulus_gpa": 35.087, "electronic_dielectric_constant": 4.322, "hse06_gap_between_levels_at_gamma_ev": 2.466, "failures": [], "structure_from_the_learned_potential": {"cubic_cell_side_angstrom": 10.965, "positions_angstrom": {"In": [[4.297, 9.555, 0.371], [3.235, 7.219, 6.065], [6.709, 4.734, 9.173], [6.467, 6.35, 0.852], [6.954, 0.344, 1.345], [10.224, 2.327, 2.487], [0.995, 4.955, 1.544], [6.465, 3.11, 3.735], [5.364, 1.472, 9.233], [1.61, 7.934, 10.469], [4.561, 3.533, 1.382], [2.362, 10.509, 8.41], [9.971, 0.227, 10.772], [10.464, 10.329, 5.423]], "O": [[4.021, 2.859, 10.296], [8.605, 3.11, 3.827], [2.938, 9.204, 6.742], [4.455, 3.858, 3.501], [5.67, 1.447, 4.776], [4.233, 0.386, 7.736], [0.633, 1.173, 0.83], [3.161, 5.213, 1.217], [0.541, 0.036, 7.178], [3.399, 8.808, 9.583], [7.011, 2.859, 10.01], [9.866, 8.695, 6.693], [9.98, 1.978, 9.528], [7.811, 10.186, 3.019], [2.565, 8.454, 1.315], [5.785, 1.867, 2.074], [6.101, 8.236, 10.694], [10.049, 3.954, 1.093], [5.257, 7.096, 2.401], [3.197, 0.264, 10.642], [6.648, 9.436, 8.158], [1.539, 3.608, 10.758], [8.55, 0.263, 5.661], [7.482, 5.103, 7.362], [6.515, 4.389, 1.725], [6.083, 10.822, 10.429], [4.33, 5.546, 5.522], [8.347, 9.819, 0.457], [5.791, 9.408, 5.212], [3.389, 8.037, 4.107], [0.777, 8.953, 4.538], [6.811, 5.181, 4.588], [1.733, 1.563, 9.132], [5.134, 10.165, 2.156], [1.412, 6.205, 6.211], [9.256, 8.051, 4.009], [8.734, 1.512, 1.184], [10.507, 9.27, 1.86], [10.034, 5.545, 5.413], [3.004, 2.03, 1.667], [8.004, 5.395, 10.649], [0.271, 6.575, 0.278], [5.039, 7.349, 7.28], [6.804, 1.564, 7.69], [0.876, 3.574, 3.359], [2.466, 6.272, 9.167], [1.274, 6.376, 3.083], [5.121, 5.683, 10.089], [9.734, 2.831, 7.016], [10.763, 1.169, 4.233], [8.188, 7.368, 1.629], [8.575, 7.855, 9.509], [10.413, 5.124, 8.789], [2.559, 2.603, 6.007], [8.787, 10.525, 9.036], [3.002, 0.508, 4.342], [0.579, 9.684, 9.759]], "W": [[8.88, 8.779, 2.462], [2.191, 1.77, 0.021], [7.437, 9.18, 9.785]], "Zn": [[3.212, 4.792, 10.207], [6.124, 5.979, 6.344], [10.705, 7.428, 5.567], [4.335, 7.174, 9.042], [9.274, 2.073, 5.346], [8.627, 5.043, 4.352], [4.076, 1.249, 5.982], [8.035, 3.534, 0.694], [1.067, 5.717, 8.018], [10.402, 9.495, 8.254], [2.557, 9.708, 4.846], [5.167, 5.709, 3.702], [1.078, 8.328, 2.72], [3.521, 3.908, 5.201], [6.87, 10.867, 4.729], [0.831, 5.131, 4.57], [10.61, 3.679, 10.153], [1.602, 1.934, 4.424], [8.348, 2.215, 8.564], [7.71, 10.881, 7.328], [9.615, 6.343, 10.304], [9.384, 4.762, 7.139], [4.987, 9.417, 6.97], [3.217, 6.871, 2.361], [4.346, 0.859, 3.018], [0.221, 1.81, 7.881], [5.144, 8.757, 3.551]]}}, "structure_relaxed_by_dft": {"cubic_cell_side_angstrom": 10.922, "positions_angstrom": {"In": [[4.274, 9.511, 0.389], [3.231, 7.171, 6.076], [6.65, 4.632, 9.14], [6.451, 6.319, 0.834], [6.928, 0.348, 1.349], [10.21, 2.301, 2.475], [0.997, 4.937, 1.548], [6.447, 3.134, 3.73], [5.327, 1.442, 9.216], [1.599, 7.9, 10.427], [4.556, 3.548, 1.371], [2.33, 10.46, 8.37], [9.949, 0.208, 10.731], [10.406, 10.285, 5.398]], "O": [[4.003, 2.865, 10.254], [8.582, 3.116, 3.785], [2.891, 9.152, 6.726], [4.436, 3.88, 3.483], [5.646, 1.482, 4.764], [4.209, 0.367, 7.712], [0.645, 1.155, 0.856], [3.145, 5.212, 1.209], [0.532, 0.035, 7.138], [3.372, 8.794, 9.548], [6.96, 2.781, 10.02], [9.804, 8.638, 6.647], [9.945, 1.97, 9.511], [7.78, 10.109, 3.007], [2.558, 8.427, 1.315], [5.775, 1.884, 2.061], [6.041, 8.177, 10.628], [10.019, 3.943, 1.113], [5.259, 7.091, 2.384], [3.239, 0.291, 10.601], [6.61, 9.406, 8.112], [1.528, 3.597, 10.713], [8.512, 0.274, 5.624], [7.428, 5.041, 7.347], [6.511, 4.388, 1.741], [6.065, 10.757, 10.395], [4.329, 5.501, 5.542], [8.302, 9.752, 0.461], [5.774, 9.398, 5.21], [3.397, 7.976, 4.114], [0.774, 8.929, 4.518], [6.812, 5.208, 4.572], [1.728, 1.539, 9.1], [5.11, 10.145, 2.159], [1.416, 6.16, 6.18], [9.245, 7.975, 3.962], [8.718, 1.484, 1.188], [10.483, 9.253, 1.821], [9.997, 5.511, 5.378], [2.996, 2.044, 1.684], [7.965, 5.323, 10.58], [0.27, 6.54, 0.269], [5.042, 7.344, 7.262], [6.745, 1.593, 7.652], [0.907, 3.543, 3.355], [2.457, 6.273, 9.101], [1.247, 6.358, 3.08], [5.096, 5.639, 10.049], [9.699, 2.819, 6.992], [10.72, 1.145, 4.209], [8.196, 7.297, 1.575], [8.533, 7.812, 9.452], [10.351, 5.109, 8.746], [2.53, 2.596, 6.026], [8.732, 10.502, 9.004], [2.998, 0.507, 4.331], [0.554, 9.641, 9.725]], "W": [[8.861, 8.725, 2.417], [2.193, 1.773, 0.027], [7.391, 9.141, 9.741]], "Zn": [[3.181, 4.786, 10.139], [6.13, 5.989, 6.328], [10.679, 7.384, 5.514], [4.363, 7.175, 9.034], [9.237, 2.09, 5.315], [8.621, 5.081, 4.237], [4.067, 1.248, 5.969], [8.012, 3.487, 0.714], [1.043, 5.691, 7.985], [10.334, 9.437, 8.211], [2.555, 9.664, 4.827], [5.153, 5.73, 3.715], [1.082, 8.315, 2.708], [3.49, 3.881, 5.167], [6.835, 10.859, 4.684], [0.847, 5.081, 4.568], [10.543, 3.682, 10.113], [1.595, 1.912, 4.428], [8.316, 2.177, 8.542], [7.646, 10.858, 7.278], [9.553, 6.323, 10.275], [9.323, 4.752, 7.092], [4.943, 9.4, 6.954], [3.209, 6.842, 2.375], [4.311, 0.886, 2.988], [0.227, 1.817, 7.846], [5.145, 8.731, 3.55]]}}, "run_times": ["r²SCAN response to a field in our DFT code, 4 runs (101 to 102 atoms): 29 to 42 s each on one H100."]}